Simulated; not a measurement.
{"step": "RhCl(CO)2* → RhCl(CO)* + CO*", "covered_by": "Al*, 6 in the cell, or 5.6 a nm²", "face": "Rh(211)", "about": "Part of a network of reactions for the thermal atomic layer deposition of Rh on itself. The slab was cut from the crystal at rev-vdW-DF2's lattice (a = 3.811 Å), and is 8.4 Å thick, with its lowest 50% of atoms held. It has (111) terraces three atoms wide, between (100) steps. In rev-vdW-DF2's tests of this slab with Cl, CO and an adatom, a finer k-mesh than the energies' moved an energy of adsorption by up to 0.02 eV (1.3%), a wider cell (where the site was the same) by 0.006 eV (0.4%), and more held layers by 0.03 eV (1.7%), where the percentages are of those energies' mean size. The clean slab has no moment in rev-vdW-DF2, but r²SCAN+rVV10 has a magnetic state that is 2 meV an atom lower, which isn't used.", "method": "Plane-wave PAW DFT in our DFT code. rev-vdW-DF2 made the structures and vibrations, from starts that learned potentials proposed, and r²SCAN+rVV10, optB88-vdW and RPBE are single points on those structures. optB88-vdW is close kin to rev-vdW-DF2, so their agreement shows little. RPBE has no dispersion, so it binds large fragments too weakly, to the slab and to each other. A star marks what is adsorbed. Energies are electronic, with no zero-point energy unless they say so. PET-MAD ran with D3 dispersion. The slab is Rh72, with its lowest 36 atoms held, in a cell of 1.07 nm² by 25 Å, with a dipole correction. Its k-mesh is 2×2 shifted for structures and 3×3 for energies, which are extrapolated from a Gaussian smearing of 0.2 eV. Each energy had a search for lower electronic states. rev-vdW-DF2's also tested for a magnet, and the other methods have spin only where it found one. In a bond or a structure the slab's atoms are marked (s) and the layer's (l), and z is from the slab's highest atom under the layer alone. Atoms count as bonded within 1.22 times the sum of their covalent radii plus 0.1 Å, and hollows of different stacking aren't told apart. Wavenumbers are with the slab held still, so by the reduced mass the stretch of a bond to one of its atoms is too low, by up to about half where that atom is much the lighter. The layer is held still too, so the stretch of a heavy atom's bond to one of its light atoms can be several times too low. The layer serves as the surface. Its atoms stay near their places in the lowest arrangement found in which all touch the slab, and none of the slab's moves by over about 1.8 Å. Each energy is taken against that layer alone. Whatever the equation names is added to the whole layer. Whether such a layer would form, or last at a process's temperature, isn't tested here. Each reactant and product is at its lowest found, in a cell of its own with the whole layer.", "the_layer_alone_in_rev-vdW-DF2": {"copies_by_their_bonds": {"Al to 5 Rh": 6}, "contacts_of_bonding_length_between_copies": {"Al–Al": 6}}, "search": "The learned potential PET-MAD began 18 scans and 40 guesses with the bonds half made, and refined the lowest. DFT tried 2 of its lowest paths, and a lower one may exist. Moves between sites are taken to be faster than the step.", "known_errors": ["Against 15 barriers of small molecules on Ru, Rh, Ir and NiAl, derived from measurements (three are those of functionals that match molecular beams, one of them RPBE), the mean absolute error was 0.41 eV (46% of the mean size) in rev-vdW-DF2, 0.50 (55%) in r²SCAN+rVV10, 0.35 (39%) in optB88-vdW and 0.16 (18%) in RPBE. On average rev-vdW-DF2 put the 7 from the gas 0.56 eV (77%) too low, the 5 splittings on the surface 0.29 eV (31%) too low and the 3 recombinations 0.28 eV (22%) too high. In rev-vdW-DF2, 29 differences between them of over 0.2 eV (0.87 on average) were 58% off, and 86% had the right sign. So rev-vdW-DF2 missed our pass mark (0.2 eV and 25%, with differences under 50% off and 85% right in sign). RPBE met it. Trends between faces are barely tested. No measured case had a halogen, a precursor or a large ligand, or was on Mo or a silicide.", "In all 26 whole reactions that were checked against tabulated enthalpies (of metal halides, carbonyls and RuO₄), all four methods put the way from the gaseous precursor to the film too far uphill, by a mean 1.6 to 1.9 eV a molecule (47% to 57% of the mean size). Their spread doesn't show this error, and how it's shared among the steps is unknown.", "That check is of clean faces. Among spectators only two values were checked, water's binding among O on Ru and CO's barrier to burning among O on Rh (with 0.44 of a layer, against the measured 0.5), and the mean absolute error was 0.18 eV (20% of the mean size) in rev-vdW-DF2, 0.33 (37%) in r²SCAN+rVV10, 0.18 (21%) in optB88-vdW and 0.27 (30%) in RPBE. These are too few for a pass.", "A lower arrangement may exist. A fragment that is no step's reactant has seldom had such a start.", "Of 161 random states and tops on covered faces, a search twice as long from another seed found one lower by over 0.1 eV for 29 (18%), by 1.12 eV at most, and only a higher one for 25. It found one for 1 of the 2 that had none.", "In 14 random cases with no spin in the narrower cells, VASP's r²SCAN+rVV10 gave the saddles' heights over their two ends within 0.008 eV of this program's on average (1.0% of their mean size), and 0.04 eV at worst."], "outcome": "The top is a saddle that was converged on DFT's forces, with a negative curvature along its mode. DFT relaxations from its two sides gave the structures before and after it. Those could stop at 0.05 eV/Å, so either may be a shelf and no true minimum. The Rh–O distance is already 2.41 Å in the minimum before this saddle, which is past what counts as a bond. DFT also followed that first stretch, and its top lies 0.03 eV lower in rev-vdW-DF2, though that is no converged saddle.", "top_above_the_reactants_eV": {"covered": {"rev-vdW-DF2": 0.06, "r²SCAN+rVV10": 0.07, "optB88-vdW": 0.05, "RPBE": 0.04, "range": "0.03 eV, of values near zero (0.02 eV without RPBE)"}, "clean": {"rev-vdW-DF2": 0.04, "r²SCAN+rVV10": 0.05, "optB88-vdW": 0.01, "RPBE": 0.01}}, "top_above_the_free_molecule_eV": {"covered": {"rev-vdW-DF2": -4.25, "r²SCAN+rVV10": -4.78, "optB88-vdW": -4.18, "RPBE": -2.57, "range": "2.21 eV, 56% of their mean size (0.60 eV without RPBE)", "signs": "agree"}, "clean": {"rev-vdW-DF2": -4.34, "r²SCAN+rVV10": -4.88, "optB88-vdW": -4.27, "RPBE": -2.62}}, "rise_of_the_top_from_the_clean_face_eV": {"rev-vdW-DF2": 0.09, "r²SCAN+rVV10": 0.1, "optB88-vdW": 0.09, "RPBE": 0.05, "range": "0.05 eV, of values near zero (0.01 eV without RPBE)", "signs": "agree"}, "rates": {"about": "By transition-state theory, at kT/h over the highest in free energy of the top and the two sides, with no tunnelling, diffusion or count of equivalent paths. Where two fragments meet, a constant is per site, and is to be multiplied by both coverages. The adsorbate's atoms vibrate harmonically on a rigid slab, with imaginary modes and those under 50 cm⁻¹ raised to that, which understates the entropy of what is loosely bound. They leave out the layer's own vibrations and the entropy of its arrangements. The products apart have no energy here, so no rise to them is counted.", "°C": [200, 300, 400], "forward": {"rev-vdW-DF2_zero_point_change_to_the_top_eV": -0.01, "rev-vdW-DF2_prefactor_over_the_top_at_300_°C_per_s": "4.5e+12", "log10_rate_constant_per_s": {"rev-vdW-DF2": [12.2, 12.3, 12.3], "r²SCAN+rVV10": [12.1, 12.2, 12.3], "optB88-vdW": [12.3, 12.3, 12.4], "RPBE": [12.3, 12.4, 12.4], "range": [0.2, 0.2, 0.1], "range_without_RPBE": [0.2, 0.1, 0.1]}}, "from_the_gas": {"about": "Of an ideal gas that is trapped at every collision, and then either leaves or takes this step, on 15 sites a nm².", "collisions_per_site_and_s_at_10_Pa": [5800.0, 5300.0, 4900.0], "log10_chance_per_collision": {"rev-vdW-DF2": [0.0, 0.0, 0.0], "r²SCAN+rVV10": [0.0, 0.0, 0.0], "optB88-vdW": [0.0, 0.0, 0.0], "RPBE": [0.0, 0.0, 0.0], "range": [0.0, 0.0, 0.0], "range_without_RPBE": [0.0, 0.0, 0.0]}}}, "in_rev-vdW-DF2": {"apart": {"RhCl(CO)2*": "Rh to 2 Al and 2 Rh; C to 3 Rh; Cl to 2 Rh"}, "along_the_path": {"before": {"eV_against_the_top_on_the_structures_mesh": -0.03, "parting_Rh1–O5_Å": 2.41, "bonded": "Rh to 2 Al and 2 Rh; C to 2 Rh; Cl to 2 Rh"}, "top": {"eV_against_the_top_on_the_structures_mesh": 0.0, "parting_Rh1–O5_Å": 2.61, "bonded": "Rh to 2 Al and 2 Rh; C to 3 Rh; Cl to 2 Rh"}, "after": {"eV_against_the_top_on_the_structures_mesh": -0.44, "parting_Rh1–O5_Å": 4.31, "bonded": "Rh to 2 Al and 3 Rh; C to 3 Rh; Cl to 2 Rh"}}, "at_the_top": {"bonds_to_the_slab_Å": {"Rh1–Al(l)": [2.38, 2.42], "Rh1–Rh(s)": [2.8, 2.92], "C4–Rh(s)": [1.99, 2.04, 2.46], "Cl6–Rh(s)": [2.46, 2.51]}, "own_bonds_Å": {"Rh1–C2": 1.85, "C2–O3": 1.16, "C4–O5": 1.2, "Rh1–Cl6": 2.58}, "bader_charge_e": -1.64, "bader_charges_e": {"Rh1": -0.62, "C2": 0.93, "O3": -1.11, "C4": 0.69, "O5": -1.1, "Cl6": -0.43}, "work_function_eV": {"the_layer_alone": 4.76, "with_it": 5.28}, "wavenumbers_cm-1": "55i 43 60 94 100 113 147 180 188 200 273 345 392 422 433 495 1635 1988", "structure_Å": "Rh1 0.00 0.00 1.75; C2 -0.86 -0.50 3.31; O3 -1.42 -0.86 4.26; C4 2.71 -0.46 1.07; O5 2.48 -0.65 2.24; Cl6 0.42 2.53 2.03; Rh(s) -0.55 1.40 -0.75; Rh(s) 1.52 -0.32 -0.58; Al(l) -0.03 -2.17 0.69; Al(l) -2.05 -0.43 0.63; Rh(s) 3.61 -2.03 -0.59; Rh(s) 4.03 0.58 0.02; Rh(s) -0.19 3.98 0.07; Rh(s) 1.93 2.35 0.09"}}, "doubts": ["Some of these results are doubtful; see the notes after them."], "notes_on_the_results": {"doubts": ["RhCl(CO)2* has a ligand that touches its Rh only by another atom than the usual C, which is 2.56 Å away.", "In rev-vdW-DF2 1 of 6 starts of RhCl(CO)2* didn't stay as they were. The lowest of those became Rh(CO)2* + Cl*, 0.06 eV above the given state, which may be short-lived.", "On PET-MAD 50 of 112 starts of RhCl(CO)2* broke up, so it may split as it lands. Its state is only the lowest that stayed whole.", "In rev-vdW-DF2 2 of 5 starts of RhCl(CO)2* on the clean face didn't stay as they were. The lowest of those became Rh(CO)2* + Cl*, 0.30 eV below the given state, which may be short-lived.", "On PET-MAD 28 of 112 starts of RhCl(CO)2* on the clean face broke up, so it may split as it lands. Its state is only the lowest that stayed whole."]}, "run_times": ["a search for a fragment's layers with the learned potential PET-MAD (96 atoms): 2,856 s on 16 vCPUs (AMD EPYC).", "anneals by molecular dynamics, and relaxations with a learned potential, and not DFT (78 atoms): 86 s on one shared H100.", "relaxations with a learned potential, and not DFT (78 atoms): 1 s on one shared H100.", "rev-vdW-DF2 relaxation of a slab in our DFT code, 3 runs (78 atoms): 40 to 78 s each on 16 vCPUs (AMD EPYC, Intel Xeon).", "rev-vdW-DF2 single point on a slab in our DFT code, with a search for lower electronic states, 3 runs (78 to 84 atoms): 28 to 346 s each on 16 vCPUs (AMD EPYC).", "a search for a fragment's poses with the learned potential PET-MAD (84 atoms): 1,688 s on 16 vCPUs (Intel Xeon).", "a search for a step's saddles with the learned potential PET-MAD (84 atoms): 2,323 s on 16 vCPUs (Intel Xeon).", "rev-vdW-DF2 search for a saddle and its ends in our DFT code, with the learned potential PET-MAD choosing the steps, 2 runs (84 atoms): 342 to 994 s each on 16 vCPUs (AMD EPYC).", "r²SCAN+rVV10 single point on a slab in our DFT code, with a search for lower electronic states, 2 runs (78 to 84 atoms): 129 to 166 s each on 16 vCPUs (AMD EPYC).", "optB88-vdW single point on a slab in our DFT code, with a search for lower electronic states, 2 runs (78 to 84 atoms): 42 to 61 s each on 16 vCPUs (AMD EPYC).", "RPBE single point on a slab in our DFT code, with a search for lower electronic states, 2 runs (78 to 84 atoms): 50 to 159 s each on 16 vCPUs (AMD EPYC, Intel Xeon).", "rev-vdW-DF2 force constants of an adsorbate by finite differences in our DFT code (84 atoms): 1,606 s on 16 vCPUs (Intel Xeon)."]}